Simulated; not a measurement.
{"series": "the dangling bond left at site 166 in a stack of Si₃N₄ on the polar faces of Al₀.₂₅Ga₀.₇₅N, and in stacks of the same bonding, by the channel's share of Al", "what_changes": "the channel's share of Al", "about": "These values are gathered from the members' own records, and the series may have further members that aren't given here. A pair of members is compared in the methods that have both. The methods disagree on it if two put it in opposite orders, each by more than any stated margin, and it's otherwise too close to tell if one is within that margin. Signs are counted likewise. A percentage is null where the mean size is within the margin. Agreement between methods doesn't show that they're right.", "quantities": [{"quantity": "the level +1/0, in eV over the valence edge that each member names", "methods_and_checks": ["Plane-wave PAW DFT, with waves that fade out about a cutoff of 510 eV and end at 561, the one k-point (¼, ¼, ¼) and 0.01 eV of Gaussian smearing. The meta-GGA r²SCAN and the screened hybrid HSE06 each relaxed all the atoms, at a fixed lattice. Each cell is a periodic stack of 200 to 350 atoms or so, and a charge's images are corrected for in a model of layered dielectrics. Each charge has the lowest form that a search found near that site with the charge kept at the defect. Where a level lies outside the stack's gap, one of its charges is only metastable, and may lie several eV over a form that gives its carrier to the bands. A layer's band edges are calculated apart, in the same functional on a k-mesh, and lined up by the potential at its inner atoms. They are the bulk material's, and lack a thin layer's confinement, though a monolayer's are those of the lone sheet. A crystal's have r²SCAN's shift from spin–orbit coupling, which nothing else has, and a glass's lie in the tails of its bands. Against 10 measured levels of dangling bonds at Si and SiC under SiO₂, HSE06 was 0.58 eV off on average (28% of the gap). That failed our check, as it did no better between like cases than predicting no change. On Si its +1/0 levels were on average 0.31 eV too low (28%), and its 0/−1 levels 0.13 eV too high (12%). On SiC those of a C adatom over a second-layer C, which may not be the measured centre, were 2.01 eV too high (62%). On the hollow site, which was tried afterwards, its +1/0 level was 0.43 eV too low (13%), and its 0/−1 level 0.92 eV too high (28%). Against 46 measured levels of main-group defects in bulk crystals, placed in the middle of such stacks' channels, HSE06 gave a value for 43, and was 0.13 eV off on average (7% of the gap). That missed our marks, but beat predicting no change between like cases. Against 24 measured levels of transition metals placed likewise, HSE06 was 0.18 eV off on average (13% of the gap). That passed our check. Against 9 measured levels in insulators, which are less surely assigned, HSE06 gave a value for 7, and was 0.54 eV off on average (8% of the insulator's calculated gap), mostly too low. That missed our marks, but beat predicting no change between like cases. Against 36 measured valence offsets at insulators, HSE06 was 0.73 eV off on average (36% of their size), mostly too low. That missed our marks, but beat predicting no change between like cases. HSE06's isotropic hyperfine couplings were a median of 22% from 9 measured ones. That missed our marks, but beat predicting no change between like cases."], "members": [{"member": "0%: a dangling bond on Si, backed by three N, 5.1 Å into the amorphous Si₃N₄ from interface 2, the N face, (000-1), of GaN under Si₃N₄ (at H166), from the valence edge of GaN", "HSE06": 1.59, "HISS": 1.92, "TASK": 1.19, "r²SCAN": 0.97}, {"member": "25%: a dangling bond on Si, backed by three N, 5.1 Å into the amorphous Si₃N₄ from interface 2, the N face, (000-1), of Al₀.₂₅Ga₀.₇₅N under Si₃N₄ (at H166), from the valence edge of Al₀.₂₅Ga₀.₇₅N", "HSE06": 1.84, "HISS": 2.2, "TASK": 1.45, "r²SCAN": 1.22}], "agreement": {"margin": 0.05, "HISS against HSE06": {"on_each_member's_sign": {"agree": 2, "disagree": 0}, "on_each_pair's_order": {"agree": 1, "disagree": 0}, "mean_difference": 0.345, "mean_absolute_difference_as_percent_of_the_mean_size": 20.1, "mean_absolute_difference_in_changes_between_members_as_percent_of_their_mean_size": 12.0}, "TASK against HSE06": {"on_each_member's_sign": {"agree": 2, "disagree": 0}, "on_each_pair's_order": {"agree": 1, "disagree": 0}, "mean_difference": -0.395, "mean_absolute_difference_as_percent_of_the_mean_size": 23.0, "mean_absolute_difference_in_changes_between_members_as_percent_of_their_mean_size": 4.0}, "r²SCAN against HSE06": {"on_each_member's_sign": {"agree": 2, "disagree": 0}, "on_each_pair's_order": {"agree": 1, "disagree": 0}, "mean_difference": -0.62, "mean_absolute_difference_as_percent_of_the_mean_size": 36.2, "mean_absolute_difference_in_changes_between_members_as_percent_of_their_mean_size": 0.0}}}, {"quantity": "the level 0/−1, in eV over the valence edge that each member names", "methods_and_checks": ["Plane-wave PAW DFT, with waves that fade out about a cutoff of 510 eV and end at 561, the one k-point (¼, ¼, ¼) and 0.01 eV of Gaussian smearing. The meta-GGA r²SCAN and the screened hybrid HSE06 each relaxed all the atoms, at a fixed lattice. Each cell is a periodic stack of 200 to 350 atoms or so, and a charge's images are corrected for in a model of layered dielectrics. Each charge has the lowest form that a search found near that site with the charge kept at the defect. Where a level lies outside the stack's gap, one of its charges is only metastable, and may lie several eV over a form that gives its carrier to the bands. A layer's band edges are calculated apart, in the same functional on a k-mesh, and lined up by the potential at its inner atoms. They are the bulk material's, and lack a thin layer's confinement, though a monolayer's are those of the lone sheet. A crystal's have r²SCAN's shift from spin–orbit coupling, which nothing else has, and a glass's lie in the tails of its bands. Against 10 measured levels of dangling bonds at Si and SiC under SiO₂, HSE06 was 0.58 eV off on average (28% of the gap). That failed our check, as it did no better between like cases than predicting no change. On Si its +1/0 levels were on average 0.31 eV too low (28%), and its 0/−1 levels 0.13 eV too high (12%). On SiC those of a C adatom over a second-layer C, which may not be the measured centre, were 2.01 eV too high (62%). On the hollow site, which was tried afterwards, its +1/0 level was 0.43 eV too low (13%), and its 0/−1 level 0.92 eV too high (28%). Against 46 measured levels of main-group defects in bulk crystals, placed in the middle of such stacks' channels, HSE06 gave a value for 43, and was 0.13 eV off on average (7% of the gap). That missed our marks, but beat predicting no change between like cases. Against 24 measured levels of transition metals placed likewise, HSE06 was 0.18 eV off on average (13% of the gap). That passed our check. Against 9 measured levels in insulators, which are less surely assigned, HSE06 gave a value for 7, and was 0.54 eV off on average (8% of the insulator's calculated gap), mostly too low. That missed our marks, but beat predicting no change between like cases. Against 36 measured valence offsets at insulators, HSE06 was 0.73 eV off on average (36% of their size), mostly too low. That missed our marks, but beat predicting no change between like cases. HSE06's isotropic hyperfine couplings were a median of 22% from 9 measured ones. That missed our marks, but beat predicting no change between like cases."], "members": [{"member": "0%: a dangling bond on Si, backed by three N, 5.1 Å into the amorphous Si₃N₄ from interface 2, the N face, (000-1), of GaN under Si₃N₄ (at H166), from the valence edge of GaN", "HSE06": 2.92, "HISS": 3.48, "TASK": 2.77, "r²SCAN": 2.4}, {"member": "25%: a dangling bond on Si, backed by three N, 5.1 Å into the amorphous Si₃N₄ from interface 2, the N face, (000-1), of Al₀.₂₅Ga₀.₇₅N under Si₃N₄ (at H166), from the valence edge of Al₀.₂₅Ga₀.₇₅N", "HSE06": 3.17, "HISS": 3.76, "TASK": 3.02, "r²SCAN": 2.65}], "agreement": {"margin": 0.05, "HISS against HSE06": {"on_each_member's_sign": {"agree": 2, "disagree": 0}, "on_each_pair's_order": {"agree": 1, "disagree": 0}, "mean_difference": 0.575, "mean_absolute_difference_as_percent_of_the_mean_size": 18.9, "mean_absolute_difference_in_changes_between_members_as_percent_of_their_mean_size": 12.0}, "TASK against HSE06": {"on_each_member's_sign": {"agree": 2, "disagree": 0}, "on_each_pair's_order": {"agree": 1, "disagree": 0}, "mean_difference": -0.15, "mean_absolute_difference_as_percent_of_the_mean_size": 4.9, "mean_absolute_difference_in_changes_between_members_as_percent_of_their_mean_size": 0.0}, "r²SCAN against HSE06": {"on_each_member's_sign": {"agree": 2, "disagree": 0}, "on_each_pair's_order": {"agree": 1, "disagree": 0}, "mean_difference": -0.52, "mean_absolute_difference_as_percent_of_the_mean_size": 17.1, "mean_absolute_difference_in_changes_between_members_as_percent_of_their_mean_size": 0.0}}}, {"quantity": "the formation energy of charge +1, in eV, from the site with its H, with atoms exchanged with their elements and the Fermi level at the valence edge that each member names", "methods_and_checks": ["Plane-wave PAW DFT, with waves that fade out about a cutoff of 510 eV and end at 561, the one k-point (¼, ¼, ¼) and 0.01 eV of Gaussian smearing. The meta-GGA r²SCAN and the screened hybrid HSE06 each relaxed all the atoms, at a fixed lattice. Each cell is a periodic stack of 200 to 350 atoms or so, and a charge's images are corrected for in a model of layered dielectrics. Each charge has the lowest form that a search found near that site with the charge kept at the defect. Where a level lies outside the stack's gap, one of its charges is only metastable, and may lie several eV over a form that gives its carrier to the bands. A layer's band edges are calculated apart, in the same functional on a k-mesh, and lined up by the potential at its inner atoms. They are the bulk material's, and lack a thin layer's confinement, though a monolayer's are those of the lone sheet. A crystal's have r²SCAN's shift from spin–orbit coupling, which nothing else has, and a glass's lie in the tails of its bands. Against 10 measured levels of dangling bonds at Si and SiC under SiO₂, HSE06 was 0.58 eV off on average (28% of the gap). That failed our check, as it did no better between like cases than predicting no change. On Si its +1/0 levels were on average 0.31 eV too low (28%), and its 0/−1 levels 0.13 eV too high (12%). On SiC those of a C adatom over a second-layer C, which may not be the measured centre, were 2.01 eV too high (62%). On the hollow site, which was tried afterwards, its +1/0 level was 0.43 eV too low (13%), and its 0/−1 level 0.92 eV too high (28%). Against 46 measured levels of main-group defects in bulk crystals, placed in the middle of such stacks' channels, HSE06 gave a value for 43, and was 0.13 eV off on average (7% of the gap). That missed our marks, but beat predicting no change between like cases. Against 24 measured levels of transition metals placed likewise, HSE06 was 0.18 eV off on average (13% of the gap). That passed our check. Against 9 measured levels in insulators, which are less surely assigned, HSE06 gave a value for 7, and was 0.54 eV off on average (8% of the insulator's calculated gap), mostly too low. That missed our marks, but beat predicting no change between like cases. Against 36 measured valence offsets at insulators, HSE06 was 0.73 eV off on average (36% of their size), mostly too low. That missed our marks, but beat predicting no change between like cases. HSE06's isotropic hyperfine couplings were a median of 22% from 9 measured ones. That missed our marks, but beat predicting no change between like cases."], "members": [{"member": "0%: a dangling bond on Si, backed by three N, 5.1 Å into the amorphous Si₃N₄ from interface 2, the N face, (000-1), of GaN under Si₃N₄ (at H166), from the valence edge of GaN", "HSE06": 0.14, "HISS": -0.09, "r²SCAN": 0.71}, {"member": "25%: a dangling bond on Si, backed by three N, 5.1 Å into the amorphous Si₃N₄ from interface 2, the N face, (000-1), of Al₀.₂₅Ga₀.₇₅N under Si₃N₄ (at H166), from the valence edge of Al₀.₂₅Ga₀.₇₅N", "HSE06": -0.11, "HISS": -0.37, "r²SCAN": 0.47}], "agreement": {"margin": 0.05, "all methods": {"on_each_member's_sign": {"agree": 0, "disagree": 2}, "on_each_pair's_order": {"agree": 1, "disagree": 0}}, "HISS against HSE06": {"on_each_member's_sign": {"agree": 1, "disagree": 1}, "on_each_pair's_order": {"agree": 1, "disagree": 0}, "mean_difference": -0.245, "mean_absolute_difference_as_percent_of_the_mean_size": 196.0, "mean_absolute_difference_in_changes_between_members_as_percent_of_their_mean_size": 12.0}, "r²SCAN against HSE06": {"on_each_member's_sign": {"agree": 1, "disagree": 1}, "on_each_pair's_order": {"agree": 1, "disagree": 0}, "mean_difference": 0.575, "mean_absolute_difference_as_percent_of_the_mean_size": 460.0, "mean_absolute_difference_in_changes_between_members_as_percent_of_their_mean_size": 4.0}}}, {"quantity": "the formation energy of charge 0, in eV, from the site with its H, with atoms exchanged with their elements", "methods_and_checks": ["Plane-wave PAW DFT, with waves that fade out about a cutoff of 510 eV and end at 561, the one k-point (¼, ¼, ¼) and 0.01 eV of Gaussian smearing. The meta-GGA r²SCAN and the screened hybrid HSE06 each relaxed all the atoms, at a fixed lattice. Each cell is a periodic stack of 200 to 350 atoms or so, and a charge's images are corrected for in a model of layered dielectrics. Each charge has the lowest form that a search found near that site with the charge kept at the defect. Where a level lies outside the stack's gap, one of its charges is only metastable, and may lie several eV over a form that gives its carrier to the bands. A layer's band edges are calculated apart, in the same functional on a k-mesh, and lined up by the potential at its inner atoms. They are the bulk material's, and lack a thin layer's confinement, though a monolayer's are those of the lone sheet. A crystal's have r²SCAN's shift from spin–orbit coupling, which nothing else has, and a glass's lie in the tails of its bands. Against 10 measured levels of dangling bonds at Si and SiC under SiO₂, HSE06 was 0.58 eV off on average (28% of the gap). That failed our check, as it did no better between like cases than predicting no change. On Si its +1/0 levels were on average 0.31 eV too low (28%), and its 0/−1 levels 0.13 eV too high (12%). On SiC those of a C adatom over a second-layer C, which may not be the measured centre, were 2.01 eV too high (62%). On the hollow site, which was tried afterwards, its +1/0 level was 0.43 eV too low (13%), and its 0/−1 level 0.92 eV too high (28%). Against 46 measured levels of main-group defects in bulk crystals, placed in the middle of such stacks' channels, HSE06 gave a value for 43, and was 0.13 eV off on average (7% of the gap). That missed our marks, but beat predicting no change between like cases. Against 24 measured levels of transition metals placed likewise, HSE06 was 0.18 eV off on average (13% of the gap). That passed our check. Against 9 measured levels in insulators, which are less surely assigned, HSE06 gave a value for 7, and was 0.54 eV off on average (8% of the insulator's calculated gap), mostly too low. That missed our marks, but beat predicting no change between like cases. Against 36 measured valence offsets at insulators, HSE06 was 0.73 eV off on average (36% of their size), mostly too low. That missed our marks, but beat predicting no change between like cases. HSE06's isotropic hyperfine couplings were a median of 22% from 9 measured ones. That missed our marks, but beat predicting no change between like cases."], "members": [{"member": "0%: a dangling bond on Si, backed by three N, 5.1 Å into the amorphous Si₃N₄ from interface 2, the N face, (000-1), of GaN under Si₃N₄ (at H166), from the valence edge of GaN", "HSE06": 1.73, "HISS": 1.83, "r²SCAN": 1.69}, {"member": "25%: a dangling bond on Si, backed by three N, 5.1 Å into the amorphous Si₃N₄ from interface 2, the N face, (000-1), of Al₀.₂₅Ga₀.₇₅N under Si₃N₄ (at H166), from the valence edge of Al₀.₂₅Ga₀.₇₅N", "HSE06": 1.73, "HISS": 1.83, "r²SCAN": 1.69}], "agreement": {"margin": 0.05, "all methods": {"on_each_member's_sign": {"agree": 2, "disagree": 0}, "on_each_pair's_order": {"agree": 0, "disagree": 0, "too_close_to_tell": 1}}, "HISS against HSE06": {"on_each_member's_sign": {"agree": 2, "disagree": 0}, "on_each_pair's_order": {"agree": 0, "disagree": 0, "too_close_to_tell": 1}, "mean_difference": 0.1, "mean_absolute_difference_as_percent_of_the_mean_size": 5.8, "mean_absolute_difference_in_changes_between_members_as_percent_of_their_mean_size": null}, "r²SCAN against HSE06": {"on_each_member's_sign": {"agree": 2, "disagree": 0}, "on_each_pair's_order": {"agree": 0, "disagree": 0, "too_close_to_tell": 1}, "mean_difference": -0.04, "mean_absolute_difference_as_percent_of_the_mean_size": 2.3, "mean_absolute_difference_in_changes_between_members_as_percent_of_their_mean_size": null}}}, {"quantity": "the formation energy of charge −1, in eV, from the site with its H, with atoms exchanged with their elements and the Fermi level at the valence edge that each member names", "methods_and_checks": ["Plane-wave PAW DFT, with waves that fade out about a cutoff of 510 eV and end at 561, the one k-point (¼, ¼, ¼) and 0.01 eV of Gaussian smearing. The meta-GGA r²SCAN and the screened hybrid HSE06 each relaxed all the atoms, at a fixed lattice. Each cell is a periodic stack of 200 to 350 atoms or so, and a charge's images are corrected for in a model of layered dielectrics. Each charge has the lowest form that a search found near that site with the charge kept at the defect. Where a level lies outside the stack's gap, one of its charges is only metastable, and may lie several eV over a form that gives its carrier to the bands. A layer's band edges are calculated apart, in the same functional on a k-mesh, and lined up by the potential at its inner atoms. They are the bulk material's, and lack a thin layer's confinement, though a monolayer's are those of the lone sheet. A crystal's have r²SCAN's shift from spin–orbit coupling, which nothing else has, and a glass's lie in the tails of its bands. Against 10 measured levels of dangling bonds at Si and SiC under SiO₂, HSE06 was 0.58 eV off on average (28% of the gap). That failed our check, as it did no better between like cases than predicting no change. On Si its +1/0 levels were on average 0.31 eV too low (28%), and its 0/−1 levels 0.13 eV too high (12%). On SiC those of a C adatom over a second-layer C, which may not be the measured centre, were 2.01 eV too high (62%). On the hollow site, which was tried afterwards, its +1/0 level was 0.43 eV too low (13%), and its 0/−1 level 0.92 eV too high (28%). Against 46 measured levels of main-group defects in bulk crystals, placed in the middle of such stacks' channels, HSE06 gave a value for 43, and was 0.13 eV off on average (7% of the gap). That missed our marks, but beat predicting no change between like cases. Against 24 measured levels of transition metals placed likewise, HSE06 was 0.18 eV off on average (13% of the gap). That passed our check. Against 9 measured levels in insulators, which are less surely assigned, HSE06 gave a value for 7, and was 0.54 eV off on average (8% of the insulator's calculated gap), mostly too low. That missed our marks, but beat predicting no change between like cases. Against 36 measured valence offsets at insulators, HSE06 was 0.73 eV off on average (36% of their size), mostly too low. That missed our marks, but beat predicting no change between like cases. HSE06's isotropic hyperfine couplings were a median of 22% from 9 measured ones. That missed our marks, but beat predicting no change between like cases."], "members": [{"member": "0%: a dangling bond on Si, backed by three N, 5.1 Å into the amorphous Si₃N₄ from interface 2, the N face, (000-1), of GaN under Si₃N₄ (at H166), from the valence edge of GaN", "HSE06": 4.65, "HISS": 5.31, "r²SCAN": 4.09}, {"member": "25%: a dangling bond on Si, backed by three N, 5.1 Å into the amorphous Si₃N₄ from interface 2, the N face, (000-1), of Al₀.₂₅Ga₀.₇₅N under Si₃N₄ (at H166), from the valence edge of Al₀.₂₅Ga₀.₇₅N", "HSE06": 4.9, "HISS": 5.59, "r²SCAN": 4.34}], "agreement": {"margin": 0.05, "all methods": {"on_each_member's_sign": {"agree": 2, "disagree": 0}, "on_each_pair's_order": {"agree": 1, "disagree": 0}}, "HISS against HSE06": {"on_each_member's_sign": {"agree": 2, "disagree": 0}, "on_each_pair's_order": {"agree": 1, "disagree": 0}, "mean_difference": 0.675, "mean_absolute_difference_as_percent_of_the_mean_size": 14.1, "mean_absolute_difference_in_changes_between_members_as_percent_of_their_mean_size": 12.0}, "r²SCAN against HSE06": {"on_each_member's_sign": {"agree": 2, "disagree": 0}, "on_each_pair's_order": {"agree": 1, "disagree": 0}, "mean_difference": -0.56, "mean_absolute_difference_as_percent_of_the_mean_size": 11.7, "mean_absolute_difference_in_changes_between_members_as_percent_of_their_mean_size": 0.0}}}]}